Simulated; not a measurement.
{"formula": "Zn4Se3S", "space_group": "R3m", "property": "point defect", "of": {"defect": "Zn vacancy", "site": ["Zn", "3a", 0, 0, 0.2482]}, "method": {"name": "HSE06 supercell at one k-point, with the atoms held where r²SCAN left them after a search in PBEsol, and corrected for its size", "program": "VASP 6.6.1, with our DFT code for the band gap and the permittivities, and pydefect 0.10.1 for the correction", "known_error": "This sort of defect wasn't checked systematically, but donors' levels deeper than 0.1 eV were 0.3 eV from measured ones on average, and anion vacancies' 0.5 eV; it binds localised holes less deeply than our study in r²SCAN, by up to 2 eV in the widest gaps."}, "notes": ["The remaining notes are on the crystal's structure and ground state.", "The gap in r²SCAN is typically 20 to 30% too narrow, by our tests."], "caution": "Some of these results are doubtful; see the notes after them.", "structure": {"cell": {"a": 3.957, "c": 38.791}, "sites": [["Zn", "3a", 0, 0, 0], ["Zn", "3a", 0, 0, 0.2482], ["Zn", "3a", 0, 0, 0.4966], ["Zn", "3a", 0, 0, 0.7448], ["Se", "3a", 0, 0, 0.3114], ["Se", "3a", 0, 0, 0.5598], ["Se", "3a", 0, 0, 0.8081], ["S", "3a", 0, 0, 0.0602]], "relaxed_in": "r²SCAN", "starting_structure": "a calculated one from the Alexandria database"}, "values": {"host_band_gap_eV": 2.47, "stable_charges": [2, 0, -1, -2], "transition_levels": [{"charges": "+2/0", "above_valence_band_eV": null, "below_conduction_band_eV": null}, {"charges": "0/-1", "above_valence_band_eV": null, "below_conduction_band_eV": null}, {"charges": "-1/-2", "above_valence_band_eV": 0.93, "below_conduction_band_eV": 1.54}]}, "ground_state": {"method": "r²SCAN", "program": "our DFT code", "energy_above_hull_meV_per_atom": 9, "magnetic_order": "none"}, "notes_on_the_results": {"notes": ["Charges from +4 to −2 were calculated, in a supercell of 56 atoms whose images lie 10.5 Å apart. There, at one mean-value k-point, away from Γ, VASP relaxed 35 defect structures with PBEsol, and then, with r²SCAN, the best at each charge that the defect held. A relaxation stops, often at its first step in the second functional, once it is predicted to gain under 4 meV more in the first or 8 meV in the second, and that gain is counted. One that runs out of steps may have up to 50 meV left. The size correction (after Kumagai and Oba) uses a static permittivity of 9.2 to 9.3 by axis. Of three sites it is on the one that is lowest at a charge of −2, by 0.02 and 0.11 eV in PBEsol. Its other charges were started only there, and on another site its levels may differ. Of the four sites that Zn has, only three were calculated.", "VASP then ran HSE06 on seven of the defect's structures and on the perfect cell, with the atoms held. Those are the states that were stable in r²SCAN or might become so, and the hybrid hasn't tested any other charge. The valence-band top is the perfect cell's highest level, moved by r²SCAN's step from its k-point to the true top, and the gap of 2.5 eV is HSE06's by our DFT code.", "A carrier that is widely spread in r²SCAN isn't shown to be localised in the hybrid. In so small a cell its exchange with itself and the size correction then make its level too deep, so that isn't settled. In our tests such acceptors came out 0.15 to 0.35 eV deeper than measured.", "The study in r²SCAN doesn't give +2 as a stable charge. In the hybrid, our test of the orbitals doesn't show the last carriers there to be the band's own. They may still lie largely on the host's atoms, so that charge is less sure.", "A hybrid can put a charge's structures and spins in another order than r²SCAN does, and tends to favour bonds between anions. So any other one that r²SCAN had relaxed was to be repeated too, if by r²SCAN's differences of energy it would come within 0.2 eV of being stable in HSE06, within 0.5 eV at a charge that HSE06 hadn't yet run, or within 0.8 eV where it has more such bonds than r²SCAN's choice. That added one run, at a charge of +2, but that changes none of the stable states.", "As the Fermi level rises through the gap, the defect's charge goes from +2 to 0, then −1, then −2. (+2/0) isn't settled, and came out 0.27 eV above the valence-band top and 2.20 eV below the conduction-band bottom. It takes more than one electron at once (negative U), and there the charge +1 lies 0.25 eV higher. (0/−1) isn't settled, and came out 0.41 eV above the valence-band top and 2.06 eV below the conduction-band bottom. (−1/−2) lies 0.93 eV above the valence-band top and 1.54 eV below the conduction-band bottom.", "Counting from the valence-band top, the study from r²SCAN's energies, in the same gap, has (+2/−1) unsettled at 0.13 eV; (−1/−2) at 1.13 eV. That study's energy at a charge of −1 isn't plain r²SCAN's, whose self-interaction tends to spread a carrier. The trapped hole's energy is taken from its orbital, as calculated in the same structure without that carrier. Not all of that study's levels are settled.", "At a charge of −2, its 4 nearest Se (at first 2.44 Å away) move about 0.15 Å inwards. At a charge of −1, with one unpaired electron and 44% of the atoms' spin on one Se, its 4 nearest Se (at first 2.44 Å away) move by up to 0.2 Å inwards. At a charge of 0, its 4 nearest Se (at first 2.44 Å away) move by 0.1 to 0.5 Å inwards, and two Se have formed a bond of 2.44 Å. At a charge of +2, one Se atom nearby moves 3.0 Å, into the empty site, and then has 3 Se at 2.54 to 2.57 Å.", "With self-interaction taken out, the study in r²SCAN traps a hole 1.13 eV from the valence-band top, at a charge of −1. Methods can differ by half an eV or more on such a carrier, even on one structure.", "At a charge of 0 or above, the vacancy's holes can bond the anions around it in many ways. So further starting structures brought those anions together, or moved one towards the empty site. The most promising new structures, if any, were also relaxed in r²SCAN, and count where it finds them clearly lower. A still lower one isn't ruled out. That near the valence-band top, and at so high a charge, (+2/0) may not lie in the gap at all, given the error of the correction for the cell's size.", "At a charge of +2 it has in effect become Se on Zn's site beside a vacancy of Se. No barrier to that change was calculated, so a plain vacancy may persist, with other levels. Only the nearest neighbours are listed, so longer bonds may be left out.", "HSE06 often makes so wide a gap too narrow, by a few tenths of an eV or, in the widest, by over 2 eV, so levels may lie further from one edge or both than is given, and one just inside the true gap may be missed."]}, "run_times": {"this_property": ["Our DFT code, r²SCAN single point (8 atoms, 64 k-points): 6 s on 4 vCPUs (Intel Xeon Platinum 8488C).", "Our DFT code, HSE06 single point (8 atoms, 64 k-points): 29 s on 16 vCPUs (AMD EPYC).", "Our DFT code, r²SCAN single point with band energies (8 atoms, 121 k-points, bands at 4 k-points): 11 s on 4 vCPUs (Intel Xeon Platinum 8488C).", "Our DFT code, r²SCAN DFPT Γ-point phonons, permittivity and Born charges with their ground state (8 atoms, 100 k-points, further k-points of its own for the field's response): 3.2 min on 4 vCPUs (AMD EPYC 7R32).", "pydefect, finite-size charge corrections, 49 runs: 2 to 4 s each on 4 vCPUs (AMD EPYC), summing to 2.0 min.", "Its runs, timed or not, include those on the perfect crystal, and the semilocal search for the defect's structures."]}}